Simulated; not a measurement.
{"material": "amorphous SiO₂/largely crystalline HfO₂ with an oxide layer of 75% Gd and 25% Dy", "family": "dipole layers between amorphous silica and largely crystalline hafnia", "design": {"dopant": "Dy", "codopant": "Gd", "share": 75}, "added_cations_1e14_per_cm2": {"Dy": 1.81, "Gd": 5.44}, "method": "Learned potentials made this structure. NEP89 quenched the two films, and PET-MAD relaxed them, and then, with every mass set to 25 u, melted the middle of the stack at 5000 K, held it at 3200 K for 4.5 ps, cooled it to 1400 K in 9 ps and then to 100 K, and relaxed it. r²SCAN in VASP at 420 eV (PAW, Γ point, dipole correction) then relaxed it for up to 12 steps, towards 0.12 eV/Å. Atoms tagged 0 stayed where the potentials put them, and those tagged 2 moved as one body. A threshold shift is the vacuum step of a blank, which is the same stack with a layer of HfO₂, less this stack's. The learned potential is poor for open 4f shells, so it melted Y in place of Dy, and only the DFT relaxation tells the two apart. There Dy is trivalent, with its 4f electrons held in the core, so their levels are left out of the gap. The learned potential is poor for open 4f shells, so it melted Y in place of Gd, and only the DFT relaxation tells the two apart. There Gd is trivalent, with its 4f electrons held in the core, so their levels are left out of the gap. Our DFT code has no PAW file of Eu, Gd or Yb with 4f in the core, so VASP calculated these cells. The undoped ones are our DFT code's.", "check_against_measurements": "This method missed its check: for six elements, differences between mean shifts were 0.32 V off, where 0.25 was allowed and predicting no change gives 0.44. That supports a large change's direction, and not its size. The other quantities are unchecked. Measured with Dy alone, in other stacks: about −0.25 V from a 1 nm cap, of which an unknown share reached the interface (Van Elshocht et al., Journal of Vacuum Science and Technology B 27, 209, 2009). Measured with Gd alone, in other stacks: about −0.35 V from a cap of unknown dose, though +0.11 V without the gate's silicon overlayer (Caraveo-Frescas et al., Applied Physics Letters, 2012).", "limits": "There is no silicon channel, gate metal or fixed charge, and the layer was put at the interface by hand. The potentials have no explicit long-range electrostatics. PET-MAD's energies favour large dipoles more than r²SCAN's do, so it probably exaggerates differences between layers. The slab's free faces can set its gap. The melt's height is fixed by an assumed volume for each oxide, which the added thickness mostly repeats.", "note": "This is one small glass. Its step scatters from glass to glass by 0.6 to 1.2 V, depending on the layer, so only the mean of many is a prediction. A state's shares are of its weight inside VASP's PAW spheres, and another division would give other shares.", "caution": "Some of these results are doubtful; see the notes after them.", "zero_of_the_shifts": "The blank only adds HfO₂ to HfO₂, which should shift nothing, yet its vacuum step lies 0.26 ± 0.05 V from that of the stack with no layer, for an unknown cause. So the zero of these shifts is unsure by about that much, and those from the blank were mostly more negative than the measured ones.", "threshold_shift_of_all_cells_V": {"mean": -0.475, "standard_error": 0.069, "cells": 128, "mean_from_the_stack_with_no_layer": -0.21}, "r2SCAN": {"vacuum_step_hafnia_less_silica_eV": -2.626, "slab_gap_eV": 3.339, "highest_filled_state_shares": {"Si": 0.01, "O": 0.98, "Hf": 0.0, "Gd": 0.01, "Dy": 0.0}, "lowest_empty_state_shares": {"Si": 0.0, "O": 0.13, "Hf": 0.86, "Gd": 0.0, "Dy": 0.0}, "threshold_shift_V": 0.534, "largest_force_left_eV_per_angstrom": 0.088, "dopants": {"Dy": {"effective_coordination_number": 4.54, "oxygen_bond_angstrom": 2.222, "share_of_its_oxygens_on_Si": 0.4, "share_of_its_oxygens_on_Hf": 0.6}, "Gd": {"effective_coordination_number": 4.92, "oxygen_bond_angstrom": 2.251, "share_of_its_oxygens_on_Si": 0.53, "share_of_its_oxygens_on_Hf": 0.6}}, "Si_O_Si_bridges": 39, "oxygens_on_one_Si": 18, "O_O_bonds": 0}, "structure_from_the_learned_potentials": {"cell_angstrom": [10.5, 10.5, 29.0], "elements": "Si O Si Si Si O O O O Si O O Si O O O O O Si O O Si O O Si Si O Si O Si O O O O Si O O Si O Si O O O Si Si O Si Si Si O Si O O O Si O O O O O O O O Si O O O O O Si O O O Hf Hf Hf Hf Hf Hf O Hf O Hf O O O O O Hf Hf O O O O Hf O O O Hf O O O O O Hf O O O O Hf Hf Hf Hf O O O O O O O O Hf O Hf O O O Hf O O O O Hf O O O O Hf O Hf O O Hf O Gd Dy O O O Dy O Gd Gd O Gd O O O Gd Gd O O O O", "tags": "11110110001110111110001100100110001001000111100100111100011001000011011112122121111121212221122221111212121121221211221111211221112211222222122211111111111111111111", "positions_angstrom": [[8.11, 9.432, 11.671], [7.704, 0.503, 11.658], [6.821, 7.521, 13.556], [2.283, 7.328, 9.392], [8.864, 7.868, 6.222], [9.62, 2.401, 11.733], [1.495, 6.092, 10.122], [5.533, 2.681, 6.56], [7.373, 4.471, 5.92], [2.384, 2.802, 8.775], [0.63, 0.961, 13.517], [9.354, 4.21, 10.118], [5.611, 3.431, 10.835], [10.433, 10.126, 8.45], [7.25, 3.171, 11.318], [8.696, 1.439, 9.534], [8.444, 8.658, 10.29], [3.16, 1.624, 9.55], [7.612, 7.629, 9.229], [9.747, 3.645, 5.271], [7.304, 3.575, 8.364], [9.928, 2.061, 5.651], [8.039, 6.509, 13.175], [9.384, 9.408, 12.732], [4.35, 5.27, 8.679], [6.373, 3.944, 7.07], [2.69, 8.4, 10.479], [0.784, 9.171, 7.438], [3.167, 4.187, 8.56], [1.419, 5.868, 11.75], [0.793, 4.322, 11.898], [6.188, 0.344, 5.541], [8.029, 0.079, 7.386], [1.421, 7.861, 8.124], [0.074, 3.421, 10.8], [2.064, 2.247, 7.312], [4.922, 0.519, 7.893], [3.347, 5.162, 16.988], [10.311, 8.581, 6.301], [8.949, 4.845, 6.052], [3.718, 6.763, 8.759], [0.29, 6.784, 12.415], [6.827, 8.716, 12.389], [8.464, 4.673, 8.877], [4.627, 0.924, 9.46], [1.906, 10.106, 6.755], [2.13, 1.106, 6.178], [8.229, 1.867, 11.0], [5.07, 1.144, 6.393], [5.334, 5.141, 7.411], [1.874, 1.643, 14.412], [4.869, 10.289, 10.518], [5.582, 2.194, 9.81], [7.892, 6.042, 9.493], [7.746, 10.481, 5.78], [3.649, 1.097, 5.595], [9.071, 6.394, 5.547], [5.235, 4.823, 10.016], [4.812, 3.469, 12.192], [9.815, 1.931, 7.28], [0.899, 1.515, 5.18], [1.822, 5.475, 16.557], [9.45, 4.824, 7.609], [9.256, 0.728, 8.219], [8.181, 7.773, 7.707], [7.981, 8.925, 5.341], [2.832, 5.953, 12.488], [6.895, 3.506, 18.062], [8.751, 1.072, 5.063], [10.218, 10.174, 13.9], [6.09, 7.879, 9.529], [1.02, 2.892, 9.646], [3.416, 4.016, 18.167], [6.982, 9.103, 23.508], [3.798, 0.34, 16.216], [8.732, 6.519, 22.409], [5.23, 1.267, 22.406], [3.715, 5.229, 19.866], [5.23, 6.516, 22.41], [8.704, 6.253, 20.292], [8.713, 7.484, 18.589], [6.793, 4.021, 14.407], [7.318, 10.016, 16.03], [7.076, 6.307, 18.224], [1.729, 10.398, 23.877], [6.909, 1.085, 15.015], [10.485, 5.11, 21.929], [5.196, 3.877, 20.112], [10.481, 9.106, 23.508], [1.73, 6.517, 22.413], [10.478, 10.359, 21.924], [1.702, 0.936, 20.342], [1.73, 5.902, 20.092], [3.479, 10.354, 21.922], [10.481, 3.853, 23.51], [6.982, 2.38, 22.118], [1.728, 2.704, 23.934], [3.639, 6.475, 18.057], [0.525, 10.075, 16.548], [8.835, 8.991, 19.93], [10.194, 6.106, 18.244], [8.732, 7.954, 23.936], [8.703, 1.035, 20.219], [5.23, 10.396, 23.879], [6.998, 10.183, 19.656], [10.482, 7.636, 22.118], [8.604, 3.741, 19.965], [2.342, 9.269, 16.82], [8.729, 10.396, 23.883], [3.382, 10.169, 19.827], [8.732, 1.268, 22.408], [3.481, 9.103, 23.507], [10.336, 4.867, 19.783], [1.731, 7.957, 23.937], [5.297, 0.933, 20.277], [1.673, 8.968, 19.568], [6.983, 10.353, 21.923], [3.48, 7.629, 22.121], [3.488, 0.761, 18.208], [5.118, 9.082, 19.36], [5.288, 9.529, 16.266], [6.933, 4.914, 19.741], [10.48, 2.387, 22.115], [0.044, 10.262, 19.874], [7.365, 8.245, 14.94], [6.982, 7.63, 22.119], [8.728, 5.145, 23.88], [6.811, 2.821, 15.923], [7.151, 0.888, 17.994], [7.367, 8.89, 17.854], [5.231, 2.704, 23.932], [3.477, 5.102, 21.927], [8.791, 2.332, 18.454], [5.272, 6.39, 20.261], [6.978, 5.104, 21.924], [3.48, 2.38, 22.119], [5.229, 5.145, 23.882], [3.48, 3.852, 23.51], [8.732, 2.704, 23.936], [1.728, 1.269, 22.405], [10.168, 0.623, 18.098], [5.231, 7.955, 23.933], [6.981, 3.851, 23.508], [1.731, 5.146, 23.889], [5.001, 2.353, 18.578], [5.463, 7.742, 17.7], [0.641, 9.039, 14.623], [9.824, 4.989, 14.707], [9.299, 10.455, 15.262], [8.442, 4.388, 13.137], [8.827, 2.742, 16.44], [4.241, 4.886, 13.661], [0.414, 3.722, 16.105], [5.372, 6.884, 13.36], [9.946, 7.11, 14.221], [3.204, 0.735, 14.343], [10.152, 8.43, 17.36], [1.382, 1.386, 16.004], [4.729, 8.297, 11.085], [1.527, 7.343, 18.017], [0.106, 3.409, 18.433], [1.98, 3.237, 14.391], [4.906, 2.081, 16.397], [4.459, 5.168, 15.879]]}, "structure_after_r2SCAN": {"cell_angstrom": [10.5, 10.5, 29.0], "elements": "Si O Si Si Si O O O O Si O O Si O O O O O Si O O Si O O Si Si O Si O Si O O O O Si O O Si O Si O O O Si Si O Si Si Si O Si O O O Si O O O O O O O O Si O O O O O Si O O O Hf Hf Hf Hf Hf Hf O Hf O Hf O O O O O Hf Hf O O O O Hf O O O Hf O O O O O Hf O O O O Hf Hf Hf Hf O O O O O O O O Hf O Hf O O O Hf O O O O Hf O O O O Hf O Hf O O Hf O Gd Dy O O O Dy O Gd Gd O Gd O O O Gd Gd O O O O", "tags": "11110110001110111110001100100110001001000111100100111100011001000011011112122121111121212221122221111212121121221211221111211221112211222222122211111111111111111111", "positions_angstrom": [[8.12, 9.402, 11.639], [7.686, 0.467, 11.644], [6.914, 7.386, 13.504], [2.263, 7.311, 9.385], [8.864, 7.868, 6.222], [9.623, 2.368, 11.731], [1.45, 6.084, 10.117], [5.533, 2.681, 6.56], [7.373, 4.471, 5.92], [2.384, 2.802, 8.775], [0.754, 0.891, 13.388], [9.35, 4.189, 10.124], [5.638, 3.381, 10.796], [10.433, 10.126, 8.45], [7.264, 3.152, 11.292], [8.717, 1.424, 9.543], [8.437, 8.647, 10.251], [3.181, 1.645, 9.565], [7.604, 7.614, 9.212], [9.747, 3.645, 5.271], [7.304, 3.575, 8.364], [9.928, 2.061, 5.651], [8.124, 6.396, 13.071], [9.449, 9.383, 12.615], [4.35, 5.27, 8.679], [6.373, 3.944, 7.07], [2.641, 8.372, 10.494], [0.784, 9.171, 7.438], [3.167, 4.187, 8.56], [1.427, 5.857, 11.745], [0.737, 4.322, 11.909], [6.188, 0.344, 5.541], [8.029, 0.079, 7.386], [1.421, 7.861, 8.124], [0.07, 3.393, 10.788], [2.064, 2.247, 7.312], [4.922, 0.519, 7.893], [3.621, 4.868, 16.872], [10.311, 8.581, 6.301], [8.949, 4.845, 6.052], [3.718, 6.763, 8.759], [0.383, 6.764, 12.537], [6.89, 8.641, 12.413], [8.466, 4.667, 8.875], [4.627, 0.904, 9.451], [1.906, 10.106, 6.755], [2.13, 1.106, 6.178], [8.216, 1.833, 10.996], [5.07, 1.144, 6.393], [5.334, 5.141, 7.411], [2.064, 1.45, 14.259], [4.836, 10.25, 10.501], [5.636, 2.135, 9.786], [7.901, 6.033, 9.498], [7.746, 10.481, 5.78], [3.649, 1.097, 5.595], [9.071, 6.394, 5.547], [5.239, 4.783, 10.012], [4.813, 3.338, 12.142], [9.815, 1.931, 7.28], [0.899, 1.515, 5.18], [2.14, 5.214, 16.323], [9.45, 4.824, 7.609], [9.256, 0.728, 8.219], [8.181, 7.773, 7.707], [7.981, 8.925, 5.341], [2.902, 5.866, 12.367], [7.07, 3.226, 17.913], [8.751, 1.072, 5.063], [10.368, 10.076, 13.74], [6.08, 7.844, 9.52], [1.029, 2.883, 9.653], [3.574, 3.718, 18.038], [7.172, 8.735, 23.326], [3.956, 0.095, 16.022], [8.922, 6.151, 22.227], [5.419, 0.899, 22.224], [3.908, 4.928, 19.716], [5.42, 6.148, 22.228], [8.903, 5.942, 20.098], [8.91, 7.167, 18.368], [7.043, 3.813, 14.261], [7.5, 9.851, 15.945], [7.268, 6.022, 18.046], [1.919, 10.03, 23.695], [7.1, 0.889, 14.905], [10.675, 4.742, 21.748], [5.388, 3.582, 19.957], [10.671, 8.737, 23.327], [1.92, 6.149, 22.231], [10.667, 9.991, 21.743], [1.907, 0.601, 20.175], [1.912, 5.575, 19.944], [3.668, 9.986, 21.74], [10.671, 3.485, 23.329], [7.172, 2.012, 21.937], [1.918, 2.336, 23.752], [3.877, 6.182, 17.938], [0.718, 9.798, 16.353], [9.081, 8.661, 19.701], [10.394, 5.776, 18.047], [8.922, 7.586, 23.754], [8.895, 0.704, 20.058], [5.42, 10.027, 23.697], [7.188, 9.829, 19.478], [10.672, 7.268, 21.936], [8.783, 3.443, 19.783], [2.522, 8.963, 16.609], [8.918, 10.028, 23.701], [3.587, 9.817, 19.635], [8.922, 0.9, 22.226], [3.671, 8.735, 23.325], [10.52, 4.562, 19.612], [1.92, 7.589, 23.755], [5.476, 0.546, 20.117], [1.835, 8.677, 19.346], [7.172, 9.985, 21.741], [3.67, 7.261, 21.939], [3.666, 0.411, 18.033], [5.294, 8.74, 19.114], [5.481, 9.324, 16.095], [7.117, 4.611, 19.554], [10.67, 2.019, 21.934], [0.241, 9.975, 19.706], [7.544, 8.027, 14.909], [7.172, 7.262, 21.938], [8.918, 4.777, 23.698], [6.966, 2.64, 15.759], [7.33, 0.58, 17.869], [7.551, 8.594, 17.711], [5.421, 2.335, 23.751], [3.667, 4.734, 21.745], [8.978, 2.037, 18.289], [5.472, 6.06, 20.126], [7.168, 4.736, 21.743], [3.67, 2.012, 21.937], [5.418, 4.777, 23.701], [3.669, 3.484, 23.328], [8.922, 2.336, 23.754], [1.918, 0.901, 22.223], [10.332, 0.289, 17.92], [5.421, 7.586, 23.751], [7.171, 3.483, 23.326], [1.92, 4.778, 23.708], [5.181, 2.028, 18.432], [5.676, 7.447, 17.379], [0.86, 8.968, 14.41], [9.934, 4.906, 14.714], [9.462, 10.238, 15.146], [8.662, 4.328, 13.018], [8.979, 2.492, 16.314], [4.25, 4.75, 13.596], [0.571, 3.542, 15.969], [5.455, 6.754, 13.427], [9.929, 7.073, 14.348], [3.387, 0.535, 14.152], [10.283, 8.047, 16.955], [1.615, 1.094, 15.853], [4.696, 8.246, 11.09], [1.735, 7.048, 17.765], [0.29, 3.087, 18.298], [2.18, 3.052, 14.302], [5.064, 1.806, 16.228], [4.826, 4.867, 15.853]]}, "notes_on_the_results": {"known_limit": "Where our DFT code holds a lanthanide's 4f shell in the core, it uses pslibrary's PAW files with an added f projector. That projector was set by agreement with VASP, so a repeat in VASP isn't wholly independent. "}, "run_times": ["melt and quench of 2 cells with the learned potential PET-MAD, 64 runs (164 atoms): 1,963 to 4,196 s each on 4 vCPUs (AMD EPYC, Intel Xeon).", "r²SCAN relaxation in VASP, 128 runs (164 atoms): 984 to 3,728 s each on 16 vCPUs (AMD EPYC, Intel Xeon).", "HSE06 single point in VASP, 4 runs (164 atoms): 1,331 to 1,927 s each on 16 vCPUs (AMD EPYC, Intel Xeon)."]}